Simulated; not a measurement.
{"formula": "CsMgFe2I8", "space_group": "P1", "property": "electric field gradients and quadrupole couplings", "method": {"name": "r²SCAN+U+rVV10 (U = 2.5 eV on Fe)", "program": "dft", "known_error": "In our tests on 74 crystals, none a known magnet or with a U, 83 quadrupole couplings lay typically 10% from the measured ones, but small ones can be far off, and in four salts with nearly degenerate d orbitals Fe's Mössbauer splittings were mostly 1.6 to 3 times too large."}, "notes": ["The gradients are for atoms at rest. Vzz is the tensor's principal value of largest size. A coupling is the size of eQVzz/h, for the isotope's tabulated quadrupole moment Q (Stone, IAEA, INDC(NDS)-0833, 2021). A site's number counts its element's sites in the structure's order.", "Spin–orbit coupling is left out, which can move the gradients at and beside I. In our tests it moved some heavy elements' by next to nothing, and Bi's in Bi₂Se₃ by over half.", "The gradients are those of the magnetic state, whose order, uneven filling of the orbitals or slight distortion can give a site a gradient or an asymmetry that the structure's symmetry forbids. Where it makes a site's atoms differ, the largest is given. An NQR line leaves out the hyperfine field of that order, which would split it.", "The remaining notes are on the crystal's structure and ground state.", "In our tests on five chlorides and bromides, the gap in r²SCAN with a U was up to 1.5 eV too narrow.", "With spin–orbit coupling a gap in r²SCAN+U+rVV10 is usually too narrow, so it needn't be nearer the real one than the gap without.", "r²SCAN+U+rVV10 can choose the wrong magnetic order, or give one to a crystal that really has none.", "With a U, an order of the d orbitals can distort a crystal far more than it really does."], "caution": "Some of these results are doubtful; see the notes after them.", "values": {"sites": {"Cs": {"Vzz_1e21_V_per_m2": 1.4, "asymmetry": 0.17, "isotope": "133Cs", "quadrupole_coupling_size_MHz": 0.116, "highest_NQR_line_MHz": 0.025}, "Mg": {"Vzz_1e21_V_per_m2": 0.31, "asymmetry": 0.26, "isotope": "25Mg", "quadrupole_coupling_size_MHz": 1.49, "highest_NQR_line_MHz": 0.44}, "Fe1": {"Vzz_1e21_V_per_m2": -2.18, "asymmetry": 0.06}, "Fe2": {"Vzz_1e21_V_per_m2": 18.6, "asymmetry": 0.05}, "I1": {"Vzz_1e21_V_per_m2": 33.3, "asymmetry": 0.57, "Vzz_axis": "towards a neighbouring Fe", "isotope": "127I", "quadrupole_coupling_size_MHz": 553, "highest_NQR_line_MHz": 157}, "I2": {"Vzz_1e21_V_per_m2": 26.7, "asymmetry": 0.83, "Vzz_axis": "at 28° to its shortest bond (to Fe)", "isotope": "127I", "quadrupole_coupling_size_MHz": 444, "highest_NQR_line_MHz": 121}, "I3": {"Vzz_1e21_V_per_m2": 23.1, "asymmetry": 0.05, "Vzz_axis": "towards a neighbouring Fe", "isotope": "127I", "quadrupole_coupling_size_MHz": 384, "highest_NQR_line_MHz": 115}, "I4": {"Vzz_1e21_V_per_m2": 33.1, "asymmetry": 0.56, "Vzz_axis": "towards a neighbouring Fe", "isotope": "127I", "quadrupole_coupling_size_MHz": 550, "highest_NQR_line_MHz": 157}, "I5": {"Vzz_1e21_V_per_m2": 26.4, "asymmetry": 0.95, "Vzz_axis": "at 25° to its shortest bond (to Fe)", "isotope": "127I", "quadrupole_coupling_size_MHz": 438, "highest_NQR_line_MHz": 117}, "I6": {"Vzz_1e21_V_per_m2": 31.7, "asymmetry": 0.01, "Vzz_axis": "towards a neighbouring Fe", "isotope": "127I", "quadrupole_coupling_size_MHz": 527, "highest_NQR_line_MHz": 158}, "I7": {"Vzz_1e21_V_per_m2": 32.7, "asymmetry": 0.57, "Vzz_axis": "towards a neighbouring Fe", "isotope": "127I", "quadrupole_coupling_size_MHz": 545, "highest_NQR_line_MHz": 155}, "I8": {"Vzz_1e21_V_per_m2": 26.8, "asymmetry": 0.76, "Vzz_axis": "at 26° to its shortest bond (to Fe)", "isotope": "127I", "quadrupole_coupling_size_MHz": 446, "highest_NQR_line_MHz": 123}}}, "structure": {"cell": {"a": 7.23, "b": 7.24, "c": 11.053, "alpha": 89.95, "beta": 71.25, "gamma": 60.18}, "sites": [["Cs", "1a", 0, 0, 0], ["Mg", "1a", 0.9851, 0.5068, 0.5292], ["Fe", "1a", 0.4894, 0.7553, 0.2675], ["Fe", "1a", 0.5023, 0.2459, 0.7549], ["I", "1a", 0.0996, 0.7789, 0.3418], ["I", "1a", 0.2112, 0.5738, 0.673], ["I", "1a", 0.3237, 0.3378, 0.0077], ["I", "1a", 0.4406, 0.1205, 0.3414], ["I", "1a", 0.5503, 0.8747, 0.6709], ["I", "1a", 0.6501, 0.6758, 0.0209], ["I", "1a", 0.782, 0.4381, 0.341], ["I", "1a", 0.9069, 0.2149, 0.6738]], "relaxed_in": "r²SCAN+U+rVV10 (U = 2.5 eV on Fe)", "starting_structure": "a calculated one from the Alexandria database"}, "ground_state": {"method": "r²SCAN+U+rVV10", "program": "dft", "energy_above_hull_meV_per_atom": 68, "magnetic_order": "antiferromagnetic"}, "notes_on_the_results": {"notes": ["By Löwdin's projections, I1's p orbital along the axis of Vzz holds 1.69 electrons, and the two across it 1.88 each on average; I4's p orbital along the axis of Vzz holds 1.69 electrons, and the two across it 1.88 each on average; I7's p orbital along the axis of Vzz holds 1.69 electrons, and the two across it 1.88 each on average. These counts move charge from anions to cations, so they compare only between sites with like neighbours, and to about 0.03 electron. In our tests an imbalance of under 0.2 electron followed the gradient poorly.", "Where the asymmetry is near 1, Vzz's sign and axis say little.", "The remaining notes are on the crystal's structure and ground state.", "The crystal's relaxation began in space group R-3 with 12 atoms in the primitive cell, and didn't keep that symmetry.", "The electrons with a U may settle in several states, and this is the lowest that a search found in this cell.", "The ground state's band edges weren't searched for again with spin–orbit coupling, so its gap with that may be too wide."]}, "run_times": {"this_property": ["r²SCAN+U+rVV10 single point with electric field gradients (24 atoms, 45 k-points, spin-polarised): 10 min on 16 vCPUs (Intel Xeon).", "r²SCAN+U+rVV10 single point (24 atoms, 45 k-points, spin-polarised): 9.0 min on 16 vCPUs (Intel Xeon).", "Together these used 5.1 vCPU-hours."]}}